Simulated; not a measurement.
{"formula": "CsLi2P", "space_group": "Pmmn", "property": "spin–orbit splittings at the band edges", "method": {"name": "r²SCAN with spin–orbit coupling", "program": "dft", "known_error": "In our tests on 11 semiconductors with no atom heavier than tellurium, r²SCAN's split-off energies were typically 5% under the measured ones (in Carrier and Wei, arXiv:cond-mat/0403409), while its gaps are usually too narrow, and its spin splittings have had only one test against measurement (Sakano et al., arXiv:1205.3005)."}, "notes": ["The bands, and so the gap, were made self-consistent with spin–orbit coupling, with no atom moved.", "The crystal has an inversion, which with time reversal keeps every level twofold, so no band's spins are split.", "The remaining notes are on the crystal's structure and ground state.", "The gap in r²SCAN+rVV10 is typically 20 to 30% too narrow, by our tests."], "values": {"r²SCAN_gap_without_the_coupling_eV": 1.39, "r²SCAN_gap_with_the_coupling_eV": 1.39, "valence_top_at": "Γ", "conduction_bottom_at": "Γ", "valence_spin_splitting_meV": 0, "valence_spin_splitting_coefficient_α_eV_Å": 0, "conduction_spin_splitting_meV": 0, "conduction_spin_splitting_coefficient_α_eV_Å": 0}, "structure": {"origin_choice": 2, "cell": {"a": 4.348, "b": 6.85, "c": 6.62}, "sites": [["Cs", "2a", 0.25, 0.25, 0.0905], ["Li", "4e", 0.25, 0.065, 0.5759], ["P", "2b", 0.25, 0.75, 0.3783]], "relaxed_in": "r²SCAN+rVV10", "starting_structure": "a calculated one, made by putting other elements into a structure from the Materials Project or the Crystallography Open Database and relaxing it with the learned potential PET-OMat"}, "ground_state": {"method": "r²SCAN+rVV10", "program": "dft", "energy_above_hull_meV_per_atom": 0, "magnetic_order": "none"}, "notes_on_the_results": {"notes": ["Without the coupling, neither edge is a threefold level that lies clear of the other bands, so no split-off energy is given."]}, "run_times": {"this_property": ["r²SCAN single point, 2 runs (8 atoms): 6 s (48 k-points) and 10 s (192 k-points) on 4 vCPUs (Intel Xeon).", "r²SCAN single point with band energies, 2 runs (8 atoms, 48 k-points): 5 s (bands at 4 k-points) and 11 s (bands at 87 k-points) on 4 vCPUs (Intel Xeon).", "r²SCAN+SOC single point with band energies (8 atoms, 48 k-points, with a search for the band edges over many further k-points): 8 s on 16 vCPUs (Intel Xeon).", "Together these used 4.3 vCPU-minutes."]}}